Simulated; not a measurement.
{"formula": "V3Ru3Si2", "space_group": "R3m", "property": "relaxed structure and formation energy", "method": {"name": "r²SCAN", "program": "dft", "known_error": "On magnetic metals in our tests, it missed measured formation enthalpies by 0.08 eV per atom and volumes by 2% on average. Its competing phases and elements may have used any of our builds. Put on one zero, their energies agreed within 0.13 meV per atom in nine of ten, but about one magnetic run in fifty ended in another state."}, "notes": ["A learned potential took the relaxation's first steps, and DFT finished it. No distortion of lower symmetry was looked for, except any that an order of spins or orbitals brings, so the crystal may be unstable against one.", "The hull is built from a list of measured and predicted phases of these elements, in the same method. Most of those were relaxed by a learned potential and then loosely by DFT, which in a few left the potential's cell as it was.", "In our tests the cohesive energies of 22 transition metals missed by 0.4 eV per atom on average, and a compound carries its elements' errors in proportion.", "The states at the Fermi level are averaged over about 0.1 eV.", "A label such as V1 counts that element's sites, in the structure's order.", "The formation energy is relative to bcc V, hcp Ru and diamond Si.", "Our list of phases has no other structure of this formula, so none was compared.", "r²SCAN can give a metal moments that are too large, or that the real one lacks, and can choose the wrong order."], "structure": {"cell": {"a": 4.167, "c": 20.428}, "sites": [["V", "3a", 0, 0, 0], ["V", "3a", 0, 0, 0.1209], ["V", "3a", 0, 0, 0.4968], ["Ru", "3a", 0, 0, 0.3712], ["Ru", "3a", 0, 0, 0.6222], ["Ru", "3a", 0, 0, 0.8718], ["Si", "3a", 0, 0, 0.2464], ["Si", "3a", 0, 0, 0.7472]], "relaxed_in": "r²SCAN", "before_relaxation": {"source": "a calculated one from the Alexandria database", "space_group": "R3m", "cell": {"a": 4.199, "c": 20.5}, "sites": [["V", "3a", 0, 0, 0], ["V", "3a", 0, 0, 0.1193], ["V", "3a", 0, 0, 0.4952], ["Ru", "3a", 0, 0, 0.3701], ["Ru", "3a", 0, 0, 0.6207], ["Ru", "3a", 0, 0, 0.8701], ["Si", "3a", 0, 0, 0.2448], ["Si", "3a", 0, 0, 0.7461]]}}, "values": {"formation_energy_eV_per_atom": -0.625, "energy_above_hull_meV_per_atom": 14, "cohesive_energy_eV_per_atom": 5.91, "band_gap_eV": 0.0, "states_at_fermi_level_per_eV_per_atom": 0.42, "unenhanced_sommerfeld_coefficient_mJ_per_K2_per_mol_of_atoms": 0.99, "density_g_per_cm3": 8.31, "volume_Å3_per_atom": 12.8, "magnetic_order": "ferrimagnetic", "kind_of_order_is_decided_in_this_method": true, "net_moment_μB_per_formula_unit": 1.04, "dimensions_of_bonding": 3, "is_polar": true, "nearest_neighbours_Å": {"V–V": 2.47, "V–Ru": 2.53, "Ru–Si": 2.54, "V–Si": 2.54}, "neighbours": {"V1": "1 V at 2.47 Å, 7 Ru (3 at 2.53, 3 at 2.57 and 1 at 2.62 Å) and 6 Si (3 at 2.91 and 3 at 2.99 Å)", "V2": "4 V (1 at 2.47 and 3 at 2.56 Å), 4 Si (3 at 2.54 and 1 at 2.56 Å) and 6 Ru (3 at 2.94 and 3 at 2.96 Å)", "V3": "5 Ru (3 at 2.55 and 2 at 2.56 Å), 3 V at 2.56 Å and 6 Si at 2.94 Å", "Ru1 and Ru3": "7 V (4 at 2.53 to 2.62 and 3 at 2.94 to 2.96 Å), 4 Si at 2.54 to 2.56 Å and 3 Ru at 2.94 to 2.95 Å", "Ru2": "4 Si (1 at 2.55 and 3 at 2.56 Å), 4 V (1 at 2.56 and 3 at 2.57 Å) and 6 Ru (3 at 2.94 and 3 at 2.95 Å)", "Si1": "7 Ru (4 at 2.55 and 3 at 2.56 Å) and 7 V (1 at 2.56, 3 at 2.94 and 3 at 2.99 Å)", "Si2": "9 V (3 at 2.54, 3 at 2.91 and 3 at 2.94 Å) and 5 Ru (1 at 2.54, 1 at 2.55 and 3 at 2.56 Å)"}, "lowest_mixture_of_other_formulas": [{"formula": "Ru2VSi", "space_group": "Fm-3m", "share_of_atoms": 0.667, "formation_energy_eV_per_atom": -0.643, "structure_is_from": "the Materials Project"}, {"formula": "V5RuSi2", "space_group": "P-4m2", "share_of_atoms": 0.333, "formation_energy_eV_per_atom": -0.633, "structure_is_by_analogy": true}], "energy_above_that_mixture_meV_per_atom": 14}, "run_times": {"relaxation_and_ground_state": ["The learned potential PET-OMat, first guess at the structure, which DFT may not use (8 atoms): 11 s on 4 vCPUs (AMD EPYC).", "r²SCAN single point, 2 runs (8 atoms, spin-polarised): 27 s (108 k-points) and 74 s (500 k-points, light settings) on 4 vCPUs (AMD EPYC).", "r²SCAN relaxation (8 atoms, 392 k-points, spin-polarised, 6 steps): 17 s on 16 vCPUs (AMD EPYC).", "r²SCAN single point, 5 runs (8 atoms): from 10 s (500 k-points, light settings) to 41 s (864 k-points, spin-polarised) on 4 vCPUs (AMD EPYC), summing to 1.9 min.", "r²SCAN single point, 8 runs (spin-polarised): from 13 s (16 atoms, 256 k-points, light settings) to 81 s (32 atoms, 128 k-points, light settings) on 16 vCPUs (AMD EPYC), summing to 3.8 min.", "r²SCAN single point with band energies (8 atoms, 864 k-points, bands at 213 k-points, spin-polarised): 24 s on 16 vCPUs (AMD EPYC).", "Together these used 87 vCPU-minutes."]}}